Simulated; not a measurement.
{"defect": "a dangling bond on C, backed by three Si", "passivant": "NH₂", "place": "1.0 Å into the 4H-SiC from interface 2, the C face, (000-1), of 4H-SiC under SiO₂", "stack": "SiO₂ on the polar faces of 4H-SiC", "series": ["one dangling bond's passivants (at H185, a dangling bond on C, backed by three Si) in a stack of SiO₂ on the polar faces of 4H-SiC, by the passivant", "NH₂ on the dangling bonds in a stack of SiO₂ on the polar faces of 4H-SiC"], "model": "The clean cell has 282 atoms and is 11.1 × 11.1 Å in the plane. It repeats 15 Å of 4H-SiC and 11 Å of amorphous SiO₂, with no vacuum. In the plane the 4H-SiC has r²SCAN's lattice constant (a = 3.078 Å). The film is one small, fully bonded network of about 2.2 g/cm³, which stands in for the glass. Interface 1 has 11 Si–O bonds to the film, with one C adatom on three Si. Interface 2 has eight C–Si and three C–O bonds to the film. The cell is one of 48 networks that were annealed by switching bonds under a model of springs, with eight H atoms on chosen sorts of site. The learned potential PET-MAD relaxed the lowest, and r²SCAN chose among eight for a low energy, a clean gap, a small field in the channel and a usual density. The cell was aged until 47 anneals and pushes with PET-MAD proposed nothing that r²SCAN put 0.01 eV lower. r²SCAN then relaxed its atoms and its period. A real interface has many local structures, and this is only one.", "method": "Plane-wave PAW DFT in our DFT code, with waves that fade out about a cutoff of 510 eV and end at 561, the one k-point (¼, ¼, ¼) and 0.01 eV of Gaussian smearing. The meta-GGA r²SCAN and the screened hybrid HSE06 each relaxed all the atoms, at a fixed lattice. The learned potential PET-MAD, which knows no charge, relaxed 12 starts of the bare defect and 62 with the passivant, and proposed their forms. Rough neutral single points, and then the relaxed states' orbitals, suggested which charges could be stable with the Fermi level between about -1.6 and 4.7 eV on HSE06's scale below. No charge past ±4 was tried, nor past ±2 in a cell that differs from the clean one only by an O atom or an added H. r²SCAN relaxed the likeliest forms, and any that were built by rule, with the charge +1, 0 or −1 when bare and +2, +1 or 0 with the passivant. In each charge that the passivated one held, it also relaxed any new form among the lowest two that another learned potential found from those forms and 32 or more distortions. For the passivated defect that search had two rounds, whose starts and forms are counted together, repeats included. The second had more and other distortions, and handed up to twice as many forms to r²SCAN. HSE06 relaxed the lowest of them, and further starts. Each charge's lowest state was then solved again with a free spin and a search for lower electronic states. A charge counts only if it stays at the defect, and its periodic images are removed by this study's own solution of Komsa and Pasquarello's model for layered dielectrics. The single points are only of the charges that HSE06 holds. So small a cell can't show a shallow level. A layer's band edges are calculated apart, in the same functional on a k-mesh, and lined up by the potential at its inner atoms. They are the bulk material's, and lack a thin layer's confinement, though a monolayer's are those of the lone sheet. A crystal's have r²SCAN's shift from spin–orbit coupling, which nothing else has, and a glass's lie in the tails of its bands. No energy has vibrations or temperature.", "known_errors": "Against 10 measured activation energies of H₂'s reaction with dangling bonds and of the H's loss, with zero-point terms, HSE06 was 0.35 eV off on average (16% of their size). That missed our marks, but beat predicting no change between like cases. The others' mean misses were: HISS 0.36 eV (17%), r²SCAN 0.39 eV (18%). At the Si and Ge of a channel, its barriers counted from H₂ in the gas were on average 0.33 eV too low (21%), and its energies to free an H atom 0.48 eV too high (18%). Some of the measured barriers count from H₂ dissolved in the oxide, which could move that first error by 0.1 eV (6%) either way. Those are all in Si, SiGe, SiC or SiO₂, and no other material's, passivant's or step's energy was checked. r²SCAN's anharmonic X–H stretches were on average 2.6% from 12 measured ones, some of them on free surfaces. That failed our check, as it did no better between like cases than predicting no change. Against 10 measured levels of dangling bonds at Si and SiC under SiO₂, HSE06 was 0.58 eV off on average (28% of the gap). That failed our check, as it did no better between like cases than predicting no change. On Si its +1/0 levels were on average 0.31 eV too low (28%), and its 0/−1 levels 0.13 eV too high (12%). On SiC those of a C adatom over a second-layer C, which may not be the measured centre, were 2.01 eV too high (62%). On the hollow site, which was tried afterwards, its +1/0 level was 0.43 eV too low (13%), and its 0/−1 level 0.92 eV too high (28%). Against 46 measured levels of main-group defects in bulk crystals, placed in the middle of such stacks' channels, HSE06 gave a value for 43, and was 0.13 eV off on average (7% of the gap). That missed our marks, but beat predicting no change between like cases. Against 24 measured levels of transition metals placed likewise, HSE06 was 0.18 eV off on average (13% of the gap). That passed our check. Against 9 measured levels in insulators, which are less surely assigned, HSE06 gave a value for 7, and was 0.54 eV off on average (8% of the insulator's calculated gap), mostly too low. That missed our marks, but beat predicting no change between like cases. Against 36 measured valence offsets at insulators, HSE06 was 0.73 eV off on average (36% of their size), mostly too low. That missed our marks, but beat predicting no change between like cases. HSE06's isotropic hyperfine couplings were a median of 22% from 9 measured ones. That missed our marks, but beat predicting no change between like cases. This stack's HSE06 barrier for holes from 4H-SiC into amorphous SiO₂, at its (0001) face, is 0.64 eV (23%) under the median of 4 laboratories' measurements, which span 1.1 eV. This stack's HSE06 barrier for electrons from the valence edge of 4H-SiC into amorphous SiO₂, at its (0001) face, is 0.72 eV (12%) under one laboratory's measurement. A 4×4 k-mesh moved r²SCAN's formation energies of seven defects by up to 0.03 eV (about 1%) in a stack on Si that is 12 Å wide, and a Si vacancy's by 0.18 eV (about 5%) in one of 11 Å. The search for forms had one round unless the method says two, and it can miss a lower one, above all in a glass. After one round, a harder search put some charge over 0.1 eV lower in r²SCAN in 18 of 70 random defects, by 0.55 eV on average (19% of those formation energies) and up to 1.3. After two, a third round did so in 8 of 50 others, by 0.47 eV on average (23% of those formation energies) and up to 1.0. A state with fewer than two unpaired electrons had our DFT code's light search for lower electronic states, and its standard one lowered none of 180 such states. In 139 defects, VASP's r²SCAN levels on the same structures differed by 0.02 eV on average (0.8% of the first layer's HSE06 gap). In 73 cases drawn at random, a wider search from another seed found a passivated form over 0.1 eV lower in r²SCAN for 21, by up to 3.44 eV (74% of its binding energy). In 69 cases, VASP's r²SCAN binding energy on the same structures differed by 0.03 eV on average (0.5%).", "notes": ["The stack was built round an H atom at this site, so a larger passivant may have less room than one that was there as the insulator grew.", "In each charge the search preferred forms in which the passivant stays as a cap on that atom. One with other bonds can be lower.", "Where a charge has rebonded, that goes into its binding and reaction energies too.", "At a level outside the gap of 4H-SiC, one of the two charges would in time give its carrier to those bands. It stays at the defect here, since this thin cell's gap is wider or its own atoms hold it.", "With the passivant: In HSE06's charge +2 every held start rebonded, so that the defect left the site at which it was made, or spread into the glass. A level to a charge that stayed includes that rearrangement, which needn't be undone when the carrier returns.", "With the passivant: The defect may have further levels in its own layer's wider gap, since a charge whose orbital lies in the bands of 4H-SiC can't be kept on it here.", "With the passivant: In charge +2 it lies 0.4 Å into the amorphous SiO₂ from interface 2, the C face, (000-1), of 4H-SiC under SiO₂.", "With the passivant: In charge +1 it lies 0.5 Å into the amorphous SiO₂ from interface 2, the C face, (000-1), of 4H-SiC under SiO₂.", "With the passivant: In charge 0 it lies 0.4 Å into the amorphous SiO₂ from interface 2, the C face, (000-1), of 4H-SiC under SiO₂."], "conventions": "Edges, levels and orbitals count from each functional's own valence edge of 4H-SiC, where that layer comes nearest to the bare defect. A built-in field makes that edge vary with depth, which moves any energy that changes the charge. A binding energy is what it takes to remove the passivant, and a reaction energy is negative where passivation gives energy off. An energy at an edge or at mid-gap has the Fermi level there in 4H-SiC, and each defect in its lowest held charge. Atoms keep their numbers in the clean stack, added ones follow those, and z runs across the layers. Each near atom is at its periodic image nearest the defect, so a bond may cross the cell's edge. An IAO charge is an atom's charge in our DFT code's intrinsic atomic orbitals.", "band_edges_eV": {"HSE06": {"4H-SiC": {"valence": 0.0, "conduction": 3.13}, "amorphous SiO₂": {"valence": -2.36, "conduction": 5.11}}, "HISS": {"4H-SiC": {"valence": 0.0, "conduction": 3.67}, "amorphous SiO₂": {"valence": -2.67, "conduction": 5.87}}, "TASK": {"4H-SiC": {"valence": 0.0, "conduction": 2.96}, "amorphous SiO₂": {"valence": -2.12, "conduction": 6.38}}, "r²SCAN": {"4H-SiC": {"valence": 0.0, "conduction": 2.6}, "amorphous SiO₂": {"valence": -1.92, "conduction": 4.44}}, "G₀W₀ from HSE06, in the bulk crystal, on HSE06's scale, with no like correction to the defect's levels": {"known_error": "G₀W₀'s edges aren't shown to be better than the hybrids'. It has no vertex terms or vibrations, its gap of Si is 1.41 eV, or 26% over the 1.12 measured at room temperature, and a start from r²SCAN made seven crystals' gaps 6 to 15% narrower.", "4H-SiC": {"valence": -0.68, "conduction": 3.01}}}, "binding_energy_eV": {"against a free NH₂ radical": {"with both in charge +1": {"HSE06": 3.17, "HISS": 3.33}, "with both in charge 0": {"HSE06": 2.38, "HISS": 2.41, "r²SCAN": 2.31}, "at the valence edge": {"HSE06": 2.98, "HISS": 3.17, "r²SCAN": 2.6}, "at mid-gap": {"HSE06": 2.38, "HISS": 2.41, "r²SCAN": 2.31}, "at the conduction edge": {"HSE06": 1.02, "HISS": 0.93, "r²SCAN": 1.08}}}, "reaction_energy_at_mid-gap_eV": {"exchanging atoms with N₂ molecules and H₂ molecules": {"HSE06": -0.9, "HISS": -1.06, "r²SCAN": -0.83}, "from NH₃, giving off 1/2 H₂": {"HSE06": 0.21, "HISS": 0.17, "r²SCAN": 0.16}}, "effect on the gap of 4H-SiC": {"bare, it has a deep level in the gap; with the passivant, it has a deep level in the gap": ["HSE06", "HISS", "TASK", "r²SCAN"]}, "lowest_held_charges_as_the_Fermi_level_rises_through_that_gap": {"bare": {"HSE06": ["0", "−1"], "HISS": ["0", "−1"], "TASK": ["0", "−1"], "r²SCAN": ["0", "−1"]}, "passivated": {"HSE06": ["+1", "0"], "HISS": ["+1", "0"], "TASK": ["+1", "0"], "r²SCAN": ["+1", "0"]}}, "charge_transition_levels_eV": {"bare": {"+1/0": {"HSE06": -0.19, "HISS": -0.16, "TASK": -0.34}, "0/−1": {"HSE06": 1.77, "HISS": 2.2, "TASK": 1.34, "r²SCAN": 1.37}}, "passivated": {"+2/+1": {"HSE06": -0.4, "HISS": -0.29, "TASK": -0.74}, "+1/0": {"HSE06": 0.6, "HISS": 0.76, "TASK": 0.25, "r²SCAN": 0.29}}}, "agreement_of_the_functionals": {"spread_of_the_binding_energy_at_mid-gap": "0.10 eV, or 4% of HSE06's binding energy", "all_give_the_reaction_with_the_elements_one_sign": true}, "bare_at_mid-gap_in_HSE06": [{"charge": "0", "net_spin_moment_mu_B": 1, "atoms": [{"atom": "C4", "bonds_angstrom": {"Si30": 1.839, "Si18": 1.84, "Si21": 1.845}, "bond_angles_degrees": [113.6, 115.2, 115.6], "iao_charge": -0.83, "iao_charge_in_the_clean_stack": -0.99}], "largest_move_of_a_host_atom_angstrom": {"within 5 Å": 0.15, "beyond": 0.01}, "hirshfeld_spins": {"C4": 0.6}, "hyperfine_couplings_MHz": [{"atom": "C4", "isotope": "C-13", "isotropic": 101.3, "principal_values": [36.4, 36.4, 231.0]}, {"atom": "Si21", "isotope": "Si-29", "isotropic": 32.5, "principal_values": [31.5, 31.8, 34.3]}, {"atom": "Si18", "isotope": "Si-29", "isotropic": 31.4, "principal_values": [30.0, 30.7, 33.3]}, {"atom": "Si30", "isotope": "Si-29", "isotropic": 31.4, "principal_values": [29.9, 30.9, 33.2]}], "localised_orbitals": [{"eV": 2.23, "spin": "down", "filling": 0.0, "share_on_the_near_atoms": 0.86, "largest_shares": {"C4": 0.56}}], "included_correction_for_periodic_images_eV": 0.0}], "passivated_in_HSE06": [{"charge": "+2", "net_spin_moment_mu_B": 0, "atoms": [{"atom": "N283", "bonds_angstrom": {"H284": 1.013, "H285": 1.036, "C4": 1.292}, "bond_angles_degrees": [114.3, 122.5, 122.9], "iao_charge": -0.29}, {"atom": "H284", "bonds_angstrom": {"N283": 1.013}, "iao_charge": 0.33}, {"atom": "H285", "bonds_angstrom": {"N283": 1.036}, "iao_charge": 0.32}, {"atom": "C4", "bonds_angstrom": {"N283": 1.292, "Si30": 1.907, "Si21": 1.931}, "bond_angles_degrees": [116.6, 118.0, 119.6], "iao_charge": -0.34, "iao_charge_in_the_clean_stack": -0.99}, {"atom": "Si18", "bonds_angstrom": {"C33": 1.776, "C14": 1.825, "C3": 1.835}, "bond_angles_degrees": [110.7, 119.0, 121.3], "iao_charge": 1.05, "iao_charge_in_the_clean_stack": 1.04}], "new_bonds_angstrom": {"C4–N283": 1.29, "N283–H284": 1.01, "N283–H285": 1.04}, "broken_bonds_angstrom": {"C4–Si18": 2.42}, "largest_move_of_a_host_atom_angstrom": {"within 5 Å": 0.31, "beyond": 0.09}, "localised_orbitals": [{"eV": 0.48, "spin": "both", "filling": 0.0, "share_on_the_near_atoms": 0.8, "largest_shares": {"C4": 0.27, "N283": 0.2, "Si18": 0.1, "C33": 0.05}}], "included_correction_for_periodic_images_eV": 0.43}, {"charge": "+1", "net_spin_moment_mu_B": 1, "atoms": [{"atom": "N283", "bonds_angstrom": {"H285": 1.015, "H284": 1.016, "C4": 1.374}, "bond_angles_degrees": [116.2, 120.0, 123.6], "iao_charge": -0.36}, {"atom": "H284", "bonds_angstrom": {"N283": 1.016}, "iao_charge": 0.32}, {"atom": "H285", "bonds_angstrom": {"N283": 1.015}, "iao_charge": 0.31}, {"atom": "C4", "bonds_angstrom": {"N283": 1.374, "Si30": 1.896, "Si18": 1.947, "Si21": 1.953}, "bond_angles_degrees": [101.7, 108.0, 108.5, 110.6, 111.7, 115.7], "iao_charge": -0.59, "iao_charge_in_the_clean_stack": -0.99}], "new_bonds_angstrom": {"C4–N283": 1.37, "N283–H284": 1.02, "N283–H285": 1.01}, "largest_move_of_a_host_atom_angstrom": {"within 5 Å": 0.25, "beyond": 0.12}, "hirshfeld_spins": {"N283": 0.42, "C4": 0.17, "Si18": 0.06}, "hyperfine_couplings_MHz": [{"atom": "N283", "isotope": "N-14", "isotropic": 25.4, "principal_values": [-2.3, -2.2, 80.6]}, {"atom": "Si21", "isotope": "Si-29", "isotropic": -57.2, "principal_values": [-79.1, -46.6, -46.0]}, {"atom": "H284", "isotope": "H-1", "isotropic": -40.5, "principal_values": [-72.7, -45.7, -3.2]}, {"atom": "H285", "isotope": "H-1", "isotropic": -40.0, "principal_values": [-71.6, -45.5, -2.9]}], "localised_orbitals": [{"eV": 1.03, "spin": "down", "filling": 0.0, "share_on_the_near_atoms": 0.85, "largest_shares": {"N283": 0.32, "C4": 0.17, "Si18": 0.07, "Si21": 0.06}}], "included_correction_for_periodic_images_eV": 0.12}, {"charge": "0", "net_spin_moment_mu_B": 0, "atoms": [{"atom": "N283", "bonds_angstrom": {"H285": 1.004, "H284": 1.01, "C4": 1.466}, "bond_angles_degrees": [108.1, 109.8, 115.7], "iao_charge": -0.62}, {"atom": "H284", "bonds_angstrom": {"N283": 1.01}, "iao_charge": 0.29}, {"atom": "H285", "bonds_angstrom": {"N283": 1.004}, "iao_charge": 0.28}, {"atom": "C4", "bonds_angstrom": {"N283": 1.466, "Si30": 1.865, "Si18": 1.868, "Si21": 1.873}, "bond_angles_degrees": [94.9, 109.8, 110.2, 111.6, 112.6, 117.0], "iao_charge": -0.69, "iao_charge_in_the_clean_stack": -0.99}], "new_bonds_angstrom": {"C4–N283": 1.47, "N283–H284": 1.01, "N283–H285": 1.0}, "largest_move_of_a_host_atom_angstrom": {"within 5 Å": 0.4, "beyond": 0.16}, "localised_orbitals": [{"eV": 0.03, "spin": "both", "filling": 1.0, "share_on_the_near_atoms": 0.64, "largest_shares": {"N283": 0.21, "C4": 0.14, "C14": 0.08, "O271": 0.05}}], "included_correction_for_periodic_images_eV": 0.0, "near_atoms_angstrom": {"N283": [0.19, 0.15, -0.14], "H285": [0.5, -0.77, -0.38], "H284": [-0.56, 0.41, -0.77], "C4": [-0.13, 0.21, 1.29], "Si18": [-0.56, -1.5, 1.91], "Si21": [1.59, 0.75, 1.81], "Si30": [-1.43, 1.44, 1.82], "O273": [1.93, -0.93, -1.77], "O271": [-2.02, -1.92, -0.19], "O282": [-1.91, 1.74, -1.21], "O256": [0.41, -3.01, -0.25], "C8": [2.84, -0.45, 1.04], "O251": [0.48, 2.74, -1.27], "Si209": [2.95, -0.1, -0.83], "C3": [0.65, -2.77, 1.17], "O261": [-0.53, -1.93, -2.34], "Si214": [-0.99, -2.81, -1.08], "Si198": [-0.98, 3.0, -0.67], "Si208": [0.81, -1.17, -2.91], "Si204": [-3.29, 1.0, -0.71], "O243": [0.34, 0.22, -3.56], "C36": [1.61, 0.73, 3.69], "C45": [-1.4, 1.44, 3.7]}}], "hydrogen's_vibrations_in_r²SCAN": {"charge": "0", "stretches_with_only_that_bond's_atoms_moving_per_cm": [{"bond": "N283–H285", "length_angstrom": 1.006, "with_H": {"harmonic": 3575, "anharmonic_fundamental": 3418}, "with_D": {"harmonic": 2613, "anharmonic_fundamental": 2528}}]}, "higher_forms_with_the_passivant": {"charge +1": {"r²SCAN": [{"eV_higher": 0.04, "net_spin_moment_mu_B": 1, "new_bonds_angstrom": {"C4–N283": 1.38, "N283–H284": 1.01, "N283–H285": 1.01}}]}, "charge 0": {"r²SCAN": [{"eV_higher": 0.05, "net_spin_moment_mu_B": 0, "new_bonds_angstrom": {"C4–N283": 1.48, "N283–H284": 1.01, "N283–H285": 1.01}}, {"eV_higher": 0.09, "net_spin_moment_mu_B": 0, "new_bonds_angstrom": {"C4–N283": 1.47, "N283–H284": 1.01, "N283–H285": 1.01}}]}}, "charges_tried_and_not_held_with_the_passivant": {"r²SCAN": {"+2": "a hole lay in the stack's own filled states, wholly or in part"}}, "run_times": ["r²SCAN relaxation in our DFT code, 4 runs (281 to 282 atoms): 48 to 110 s each on 16 vCPUs (AMD EPYC).", "search of the defect's forms with the learned potential PET-MAD, 3 runs (281 to 284 atoms): 245 to 590 s each on 16 vCPUs (AMD EPYC).", "r²SCAN single point with a search for lower states in our DFT code, 4 runs (281 to 282 atoms): 83 to 288 s each on 16 vCPUs (AMD EPYC).", "r²SCAN rough single points on the proposed forms in our DFT code, 6 runs (281 to 284 atoms): 26 to 225 s each on 16 vCPUs (AMD EPYC, AMD EPYC 9755, Intel Xeon).", "HSE06 relaxation in our DFT code (282 atoms): 221 s on 16 vCPUs (AMD EPYC).", "HSE06 single point with a search for lower states in our DFT code, 4 runs (281 to 282 atoms): 29 to 37 s each on one H200.", "HSE06 relaxation in our DFT code, 3 runs (281 atoms): 14 to 25 s each on one H200.", "HISS single point with a search for lower states in our DFT code, 4 runs (281 to 282 atoms): 48 to 66 s each on one H200.", "TASK single point with a search for lower states in our DFT code, 4 runs (281 to 282 atoms): 84 to 507 s each on 16 vCPUs (AMD EPYC).", "r²SCAN relaxation in our DFT code, 27 runs (284 atoms): 11 to 25 s each on one H100.", "relaxations with a learned potential, and not DFT, 6 runs (284 atoms): 7 to 20 s each on one shared H100.", "r²SCAN single point with a search for lower states in our DFT code, 11 runs (284 atoms): 11 to 23 s each on one H100.", "HSE06 relaxation in our DFT code, 3 runs (284 atoms): 16 to 39 s each on one H100.", "HSE06 single point with a search for lower states in our DFT code, 3 runs (284 atoms): 31 to 34 s each on one H100.", "HISS single point with a search for lower states in our DFT code, 3 runs (284 atoms): 45 to 50 s each on one H100.", "TASK single point with a search for lower states in our DFT code, 3 runs (284 atoms): 12 to 14 s each on one H100.", "r²SCAN displacements of hydrogen in our DFT code (284 atoms): 300 s on 16 vCPUs (AMD EPYC 9755)."]}